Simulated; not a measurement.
{"step": "CH2OH* → CHOH* + H*", "face": "PtSi(011)", "about": "Part of a network of reactions for the thermal atomic layer deposition of PtSi on itself. The slab was cut from the crystal at rev-vdW-DF2's lattice (a = 5.657, b = 3.626, c = 5.967 Å), and is 8.2 Å thick, with its lowest 50% of atoms held and Si outermost. In rev-vdW-DF2 it had the lowest surface energy of 37 endings of 9 low-index faces that aren't polar, each in its smallest cell, at chemical potentials midway between those of the film's equilibria with its two neighbouring solids. In rev-vdW-DF2's tests of this slab with Cl, CO and an adatom, a finer k-mesh than the energies' moved an energy of adsorption by up to 0.02 eV (1.4%), and more held layers by 0.11 eV (9.7%), where the percentages are of those energies' mean size.", "method": "Plane-wave PAW DFT in our DFT code. rev-vdW-DF2 made the structures and vibrations, from starts that learned potentials proposed, and r²SCAN+rVV10, optB88-vdW and RPBE are single points on those structures. optB88-vdW is close kin to rev-vdW-DF2, so their agreement shows little, and RPBE has no dispersion, so it binds large fragments too weakly. A star marks what is adsorbed. Each fragment is alone in its cell on a clean face, where a film that grows is crowded and rough. Energies are electronic, with no zero-point energy unless they say so. The slab is Pt48Si48, with its lowest 48 atoms held, in a cell of 1.58 nm² by 25 Å, with a dipole correction. Its k-mesh is 2×2 shifted for structures and 2×2 shifted for energies, which are extrapolated from a Gaussian smearing of 0.2 eV. Each energy had a search for lower electronic states. rev-vdW-DF2's also tested for a magnet, and the other methods have spin only where it found one. Wavenumbers are with the slab held still, so by the reduced mass the stretch of a bond to one of its atoms is too low, by up to about half where that atom is much the lighter. Reactants and products are each at their lowest found, and apart, from runs that aren't among those timed here. Atoms count as bonded within 1.22 times the sum of their covalent radii plus 0.1 Å, and hollows of different stacking aren't told apart.", "search": "The learned potential PET-MAD began 18 scans and 40 guesses with the bonds half made, and refined the lowest, which it also tried at 24 other places. Another learned potential climbed from 32 copies of the lowest tops. DFT tried 4 of the lowest paths, and a lower one may exist. Moves between sites and conformers are taken to be faster than the step. One calculator jumped between all these structures, which is the likely cause of any warning on its trajectory's energy.", "known_errors": ["Against 15 barriers of small molecules on Ru, Rh, Ir and NiAl, derived from measurements (three are those of functionals that match molecular beams, one of them RPBE), the mean absolute error was 0.41 eV (46% of the mean size) in rev-vdW-DF2, 0.50 (55%) in r²SCAN+rVV10, 0.35 (39%) in optB88-vdW and 0.16 (18%) in RPBE. On average rev-vdW-DF2 put the 7 from the gas 0.56 eV (77%) too low, the 5 splittings on the surface 0.29 eV (31%) too low and the 3 recombinations 0.28 eV (22%) too high. In rev-vdW-DF2, 29 differences between them of over 0.2 eV (0.87 on average) were 58% off, and 86% had the right sign. So rev-vdW-DF2 missed our pass mark (0.2 eV and 25%, with differences under 50% off and 85% right in sign). RPBE met it. Trends between faces are barely tested. No measured case had a halogen, a precursor or a large ligand, or was on Mo or a silicide.", "A random 162 steps were searched again on PET-MAD alone, about three times as hard and from another seed. In rev-vdW-DF2 its top was over 0.1 eV lower (about 14% of a typical barrier) in 24, and that much higher in 11. Only 10 of the lower ones were converged saddles that lead to the products, and those were at most 0.5 eV lower.", "As a test of the program alone, VASP made r²SCAN+rVV10 single points on the same structures for 1099 steps of smaller fragments without spin. Its barriers differed from our DFT code's by a mean 0.004 eV (0.6% of their mean size), and by at most 0.03."], "outcome": "The top is a saddle that was converged on DFT's forces, with a negative curvature along its mode. DFT relaxations from its two sides gave the structures before and after it. Those could stop at 0.05 eV/Å, so either may be a shelf and no true minimum.", "top_above_the_reactants_eV": {"rev-vdW-DF2": 1.28, "r²SCAN+rVV10": 1.36, "optB88-vdW": 1.34, "RPBE": 1.46, "range": "0.18 eV, 13% of their mean size (0.08 eV without RPBE)"}, "reaction_energy_eV": {"rev-vdW-DF2": 0.38, "r²SCAN+rVV10": 0.31, "optB88-vdW": 0.4, "RPBE": 0.46, "range": "0.15 eV, 39% of their mean size (0.09 eV without RPBE)", "signs": "agree"}, "rates": {"about": "By transition-state theory, at kT/h over the highest in free energy of the top and the two sides, with no tunnelling, diffusion or count of equivalent paths. Where two fragments meet, a constant is per site, and is to be multiplied by both coverages. The adsorbate's atoms vibrate harmonically on a rigid slab, with imaginary modes and those under 50 cm⁻¹ raised to that, which understates the entropy of what is loosely bound.", "°C": [200, 300, 400], "forward": {"rev-vdW-DF2_zero_point_change_to_the_top_eV": -0.16, "rev-vdW-DF2_prefactor_over_the_top_at_300_°C_per_s": "3.0e+12", "log10_rate_constant_per_s": {"rev-vdW-DF2": [0.5, 2.6, 4.1], "r²SCAN+rVV10": [-0.4, 1.9, 3.5], "optB88-vdW": [-0.1, 2.1, 3.7], "RPBE": [-1.5, 1.0, 2.7], "range": [2.0, 1.6, 1.4], "range_without_RPBE": [0.9, 0.7, 0.6]}}, "backward": {"rev-vdW-DF2_zero_point_change_to_the_top_eV": -0.06, "rev-vdW-DF2_prefactor_over_the_top_at_300_°C_per_s": "5.8e+12", "log10_rate_constant_per_s": {"rev-vdW-DF2": [3.7, 5.3, 6.5], "r²SCAN+rVV10": [2.1, 4.0, 5.3], "optB88-vdW": [3.4, 5.1, 6.2], "RPBE": [2.7, 4.5, 5.7], "range": [1.6, 1.3, 1.2], "range_without_RPBE": [1.6, 1.3, 1.2]}}}, "in_rev-vdW-DF2": {"apart": {"CH2OH*": "C to 1 Si", "CHOH*": "C to 1 Si", "H*": "H to 1 Si"}, "along_the_path": {"before": {"eV_against_the_top_on_the_structures_mesh": -1.28, "parting_C1–H2_Å": 1.11, "bonded": "C to 1 Si"}, "top": {"eV_against_the_top_on_the_structures_mesh": 0.0, "parting_C1–H2_Å": 1.99, "bonded": "C to 1 Si; H to 1 Pt"}, "after": {"eV_against_the_top_on_the_structures_mesh": -0.07, "parting_C1–H2_Å": 2.89, "bonded": "C to 1 Si; H to 1 Pt"}}, "at_the_top": {"bonds_to_the_slab_Å": {"C1–Si(s)": [1.87], "H2–Pt(s)": [1.69]}, "own_bonds_Å": {"C1–H3": 1.1, "C1–O4": 1.32, "O4–H5": 1.0}, "bader_charge_e": -0.48, "bader_charges_e": {"C1": 0.01, "H2": -0.07, "H3": 0.1, "O4": -1.07, "H5": 0.56}, "work_function_eV": {"clean": 5.07, "with_it": 4.87}, "d_band_centre_of_the_bonded_atoms_when_clean_eV": -3.52, "largest_move_of_a_slab_atom_Å": 0.12, "wavenumbers_cm-1": "478i 65 98 276 304 543 560 643 869 1169 1271 1376 1646 3043 3198", "structure_Å": "C1 0.00 0.00 1.55; H2 -1.48 -1.07 0.77; H3 -0.02 -0.79 2.31; O4 -0.51 1.13 2.00; H5 -0.44 1.83 1.29; Si(s) 0.89 -0.16 -0.09; Pt(s) -1.12 -1.40 -0.85"}}, "run_times": ["a search for a fragment's poses with the learned potential PET-MAD (101 atoms): 190 s on 16 vCPUs (AMD EPYC).", "a search for a step's saddles with the learned potential PET-MAD (101 atoms): 1,105 s on 16 vCPUs (AMD EPYC).", "rev-vdW-DF2 search for a saddle and its ends in our DFT code, with the learned potential PET-MAD choosing the steps, 2 runs (101 atoms): 974 to 1,506 s each on 16 vCPUs (AMD EPYC, Intel Xeon).", "rev-vdW-DF2 relaxation of a slab in our DFT code (96 atoms): 43 s on 16 vCPUs (AMD EPYC).", "rev-vdW-DF2 single point on a slab in our DFT code, with a search for lower electronic states, 3 runs (96 to 101 atoms): 25 to 440 s each on 16 vCPUs (AMD EPYC, Intel Xeon).", "r²SCAN+rVV10 single point on a slab in our DFT code, with a search for lower electronic states, 2 runs (96 to 101 atoms): 137 to 143 s each on 16 vCPUs (AMD EPYC).", "optB88-vdW single point on a slab in our DFT code, with a search for lower electronic states, 2 runs (96 to 101 atoms): 42 to 53 s each on 16 vCPUs (AMD EPYC).", "RPBE single point on a slab in our DFT code, with a search for lower electronic states, 2 runs (96 to 101 atoms): 25 to 32 s each on 16 vCPUs (AMD EPYC).", "searches for saddles and their ends with a learned potential, and not DFT (101 atoms): 28 s on one shared H100.", "rev-vdW-DF2 force constants of an adsorbate by finite differences in our DFT code (101 atoms): 569 s on 16 vCPUs (AMD EPYC)."]}